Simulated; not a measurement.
{"formula": "Ag2GaAlTe4", "space_group": "I-4", "property": "point defect", "of": {"defect": "Ag vacancy", "site": ["Ag", "2c", 0, 0.5, 0.25]}, "method": {"name": "DD-RSH-CAM supercell at one k-point, with the atoms held where r²SCAN+rVV10 left them after a search in PBEsol, and corrected for its size", "program": "VASP 6.6.1, with our DFT code for the band gap and the permittivities, and pydefect 0.10.1 for the correction", "known_error": "This sort of defect wasn't checked systematically, but donors' levels deeper than 0.1 eV were 0.4 eV from measured ones on average, and anion vacancies' 0.2 eV."}, "notes": ["Charges from +1 to −1 were calculated, in a supercell of 48 atoms whose images lie 11.7 Å apart. There, at one mean-value k-point, away from Γ, VASP relaxed seven defect structures with PBEsol, and then, with r²SCAN+rVV10, the best at each charge that the defect held. A relaxation stops, often at its first step in the second functional, once it is predicted to gain under 4 meV more in the first or 8 meV in the second, and that gain is counted. One that runs out of steps may have up to 50 meV left. The size correction (after Kumagai and Oba) uses a static permittivity of 10.6 to 10.8 by axis. Of two sites it is on the one that is lowest at a charge of −1, by 0.03 eV in PBEsol. Its other charges were started only there, and on another site its levels may differ.", "A shallow level's depth isn't the hybrid's own, since the model takes its mass and permittivity from the study in r²SCAN.", "The remaining notes are on the crystal's structure and ground state.", "r²SCAN+rVV10 puts Cu's and Ag's filled d levels too high, so such a compound's gap is typically 0.6 to 1.1 eV too narrow, and can close.", "With spin–orbit coupling a gap in r²SCAN+rVV10 is usually too narrow, so it needn't be nearer the real one than the gap without."], "caution": "Some of these results are doubtful; see the notes after them.", "structure": {"cell": {"a": 6.339, "c": 12.021}, "sites": [["Ag", "2a", 0, 0, 0], ["Ag", "2c", 0, 0.5, 0.25], ["Ga", "2b", 0, 0, 0.5], ["Al", "2d", 0, 0.5, 0.75], ["Te", "8g", 0.2305, 0.25, 0.6254]], "relaxed_in": "r²SCAN+rVV10", "starting_structure": "a calculated one from the Open Quantum Materials Database"}, "values": {"host_band_gap_eV": 1.97, "stable_charges": [0, -1], "transition_levels": [{"charges": "0/-1", "above_valence_band_eV": 0.05, "below_conduction_band_eV": 1.92, "kind": "shallow acceptor"}]}, "ground_state": {"method": "r²SCAN+rVV10", "program": "our DFT code", "energy_above_hull_meV_per_atom": 1, "magnetic_order": "none"}, "notes_on_the_results": {"notes": ["VASP then ran DD-RSH-CAM on two of the defect's structures and on the perfect cell, with the atoms held. Those are the states that were stable in r²SCAN or might become so, and the hybrid hasn't tested any other charge. The valence-band top is the perfect cell's highest level, moved by r²SCAN's step from its k-point to the true top, and the gap of 2.0 eV is DD-RSH-CAM's by our DFT code. These values leave out spin–orbit coupling, which narrows the ground state's gap by 0.17 eV. DD-RSH-CAM's share of exact exchange falls from 100% at short range to 12% at long range, which is the inverse of the crystal's electronic permittivity, and is half way between at 0.4 Å.", "As the Fermi level rises through the gap, the defect's charge goes from 0 to −1. (0/−1) is shallow: no deeper state of its hole was found, and a hydrogen-like model with a calculated band mass of 0.39 free-electron masses binds it by roughly 0.048 eV. No positive state was found to be stable in the gap.", "Counting from the valence-band top, the study from r²SCAN+rVV10's energies, in HSE06's gap of 1.6 eV, has (0/−1) shallow, about 0.048 eV from the valence-band top by a hydrogen-like model.", "At a charge of −1, its 4 nearest Te (at first 2.77 Å away) move about 0.2 Å inwards.", "In DD-RSH-CAM some of the charge is in a band at a charge of 0, so that state is left out.", "These further numbers aren't settled. A state at a charge of 0 isn't counted, since some of the charge is in a band. If it is counted, then by DD-RSH-CAM's own states, at 0 and −1, (0/−1) lies 0.04 eV above the valence-band top. The energy of so spread a hole depends on the cell. At its one k-point, the perfect crystal's highest filled level lies 0.29 eV below the valence-band top, and the hole gains up to 0.19 eV by exchange with itself."]}, "run_times": {"this_property": ["Our DFT code, r²SCAN DFPT permittivity and Born charges with their ground state (8 atoms, 5×5×5 k-mesh, 7×7×7 k-mesh for the density and further k-points of its own for the field's response): 50 s on 16 vCPUs (AMD EPYC).", "Our DFT code, RPA@r²SCAN dielectric matrix at one q-point with its ground state (8 atoms, 4 k-points, 1,008 empty bands, 150 eV screening cutoff): 24 s on 16 vCPUs (AMD EPYC).", "Our DFT code, DD-RSH-CAM single point (8 atoms, 75 k-points): 62 s on 16 vCPUs (AMD EPYC).", "Our DFT code, DD-RSH-CAM's screened stand-in single point with band energies (8 atoms, 75 k-points, bands at 4 k-points): 2.0 min on 16 vCPUs (AMD EPYC).", "Our DFT code, r²SCAN single point, 2 runs (8 atoms): 11 s (36 k-points) and 14 s (144 k-points) on 4 vCPUs.", "Our DFT code, r²SCAN single point with band energies, 3 runs (8 atoms): from 9 s (75 k-points, bands at 4 k-points) to 19 s (36 k-points, bands at 62 k-points) on 4 vCPUs (AMD EPYC), summing to 39 s.", "Our DFT code, HSE06 single point with band energies (8 atoms, 75 k-points, bands at 4 k-points): 2.1 min on 16 vCPUs (AMD EPYC).", "Our DFT code, r²SCAN DFPT Γ-point phonons, permittivity and Born charges with their ground state (8 atoms, 5×5×5 k-mesh, 7×7×7 k-mesh for the density and further k-points of its own for the field's response): 86 s on 16 vCPUs (AMD EPYC).", "pydefect, finite-size charge corrections, 7 runs: 2 s each on 4 vCPUs, summing to 14 s.", "Its runs, timed or not, include those on the perfect crystal, and the semilocal search for the defect's structures."]}}